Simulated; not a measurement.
{"formula": "ScV2Ru3", "space_group": "P4/mmm", "property": "Mössbauer parameters", "of": {"nucleus": "99Ru"}, "method": {"name": "r²SCAN", "program": "dft", "known_error": "In our tests its isomer shifts missed 11 measured ones by 0.06 mm/s on average, of a range of 1.9."}, "notes": ["The parameters are for atoms at rest. Velocities are for the γ ray of 89.4 keV. The coupling is eQVzz, for the excited level's tabulated quadrupole moment Q of +231 mb (Stone, IAEA, INDC(NDS)-0833, 2021). A site's number counts its element's sites in the structure's order.", "The hyperfine field rests on the calculated magnetic order, leaves out its orbital and dipolar parts, which can be as large, and isn't given as a value. In our tests on two oxides, with parallel spins, it was 0.9 and 2.9 times the measured one.", "The isomer shift is against Ru metal, from the density at the nucleus by a straight line that is fitted to the measured shifts of 11 sites. Four of those are complex ions, which we calculated in salts of our own choice. We haven't compared this nucleus's calculated couplings with measured ones.", "The gradients are those of the magnetic state, whose order, uneven filling of the orbitals or slight distortion can give a site a gradient or an asymmetry that the structure's symmetry forbids."], "caution": "The crystal's structure or ground state is in some doubt; see the notes after the results.", "values": {"sites": {"Ru1": {"isomer_shift_mm_per_s": 0.03, "quadrupole_coupling_mm_per_s": -0.29, "Vzz_1e21_V_per_m2": -3.72, "asymmetry": 0, "Vzz_axis": "along c (towards a neighbouring Ru)", "contact_hyperfine_field_T": null}, "Ru2": {"isomer_shift_mm_per_s": 0.03, "quadrupole_coupling_mm_per_s": 0.28, "Vzz_1e21_V_per_m2": 3.59, "asymmetry": 0, "Vzz_axis": "along c", "contact_hyperfine_field_T": null}}, "mean_isomer_shift_mm_per_s": 0.03}, "structure": {"cell": {"a": 3.035, "c": 9.318}, "sites": [["Sc", "1a", 0, 0, 0], ["V", "2g", 0, 0, 0.3377], ["Ru", "1d", 0.5, 0.5, 0.5], ["Ru", "2h", 0.5, 0.5, 0.1875]], "relaxed_in": "r²SCAN", "starting_structure": "a calculated one from the Alexandria database"}, "ground_state": {"method": "r²SCAN", "program": "dft", "energy_above_hull_meV_per_atom": 15, "magnetic_order": "ferromagnetic", "kind_of_order_is_decided_in_this_method": false}, "notes_on_the_results": {"notes": ["At Ru1 the calculation gives a contact hyperfine field of −3.7 T, counted as positive along the crystal's net spin moment.", "At Ru2 the calculation gives a contact hyperfine field of −2.0 T, counted as positive along the crystal's net spin moment.", "By Löwdin's projections, Ru1's d orbitals hold 7.36 electrons, and dxy + dx²−y² − (dxz + dyz)/2 − dz² is −0.03, with z along the axis of Vzz; Ru2's d orbitals hold 7.42 electrons, and dxy + dx²−y² − (dxz + dyz)/2 − dz² is −0.02, with z along the axis of Vzz. These counts move charge from anions to cations, so they compare only between sites with like neighbours, and to about 0.03 electron. A positive imbalance makes Vzz more positive, but uneven p orbitals, which aren't counted, often outweigh it.", "The remaining notes are on the crystal's structure and ground state.", "The magnetic order is undecided, since the lowest states are too close to rank with confidence. DFT often gives a metal weak moments that the real one lacks, so this one's may not be real."]}, "run_times": {"this_property": ["r²SCAN single point with electric field gradients, 2 runs (6 atoms, spin-polarised): 32 s (2,250 k-points) and 40 s (4,332 k-points) on 16 vCPUs (AMD EPYC).", "r²SCAN single point (6 atoms, 1,024 k-points, spin-polarised): 53 s on 4 vCPUs (AMD EPYC).", "Together these used 23 vCPU-minutes."]}}